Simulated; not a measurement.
{"formula": "Ag2InAlSe4", "space_group": "I-4", "property": "surface energy and band edges", "of": {"face": "(1 1 0)", "terminations": ["Se, with AgIn at 0.15 Å beneath it as cut", "AgAlSe2, with Se at 1.99 Å beneath it as cut"]}, "method": {"name": "r²SCAN+rVV10 on a slab, with HSE06 for the band edges that are marked so", "program": "dft", "known_error": "In our tests on ten faces, ionisation energies were on average 0.4 eV off in HSE06 and 0.8 in r²SCAN, and up to 1.1 and 1.7 too low (MgO), and seven faces' affinities 0.3 and 0.4 eV off on average, and up to 0.9 and 1.2; the surface energy is untested."}, "notes": ["The cut breaks 4.1 Ag–Se (2.63 to 2.65 Å), 2.1 Al–Se (2.39 Å) and 2.1 In–Se (2.59 Å) bonds per nm², for the two new faces together.", "The slab's two sides differ, so its energy and stress are their means, and any pair of numbers is in the order of the terminations.", "The slab is bare and stoichiometric. A learned potential (PET-OMat) chose its cut and starting positions, from which r²SCAN+rVV10 relaxed it, with its middle held. A reconstruction may have been missed.", "The remaining notes are on the crystal's structure and ground state.", "r²SCAN+rVV10 puts Cu's and Ag's filled d levels too high, so such a compound's gap is typically 0.6 to 1.1 eV too narrow, and can close."], "structure": {"cell": {"a": 6.051, "c": 11.316}, "sites": [["Ag", "2a", 0, 0, 0], ["Ag", "2c", 0, 0.5, 0.25], ["In", "2b", 0, 0, 0.5], ["Al", "2d", 0, 0.5, 0.75], ["Se", "8g", 0.2292, 0.2652, 0.632]], "relaxed_in": "r²SCAN+rVV10", "starting_structure": "a calculated one from the Materials Project", "slab": {"atoms": 40, "thickness_A": 21.4, "surface_cell": {"a": 7.09, "b": 7.09, "gamma": 105.8}}}, "values": {"mean_surface_energy_J_per_m2": 0.5, "ionisation_energy_eV": [5.81, 5.88], "electron_affinity_eV": [4.77, 4.84], "ionisation_energy_hse06_eV": [6.17, 6.25], "electron_affinity_hse06_eV": [4.56, 4.64], "mean_tensile_surface_stress_averaged_over_directions_N_per_m": 0.7, "outer_atoms_move_out_from_slab_middle_A": [{"Se": 0.41}, {"Se": {"least": 0.01, "greatest": 0.48}, "Ag": -0.61, "Al": -0.59}]}, "ground_state": {"method": "r²SCAN+rVV10", "program": "dft", "energy_above_hull_meV_per_atom": 1, "magnetic_order": "none"}, "run_times": {"this_property": ["The learned potential PET-OMat, first guess at the structure, which DFT may not use (8 atoms): 8 s on 4 vCPUs (AMD EPYC).", "The learned potential PET-OMat, screening and relaxations of candidate slabs, 3 runs (at most 128 atoms): from 76 s (1 face) to 6.0 min (14 faces) on 16 vCPUs, summing to 9.1 min.", "r²SCAN+rVV10 single point, 17 runs: from 11 s (16 atoms, 48 k-points) to 11 min (128 atoms, 18 k-points, cell with vacuum) on 16 vCPUs (AMD EPYC), summing to 24 min.", "r²SCAN+rVV10 single point, 6 runs: from 11 s (8 atoms, 54 k-points) to 33 s (24 atoms, 4 k-points, cell with vacuum) on 4 vCPUs (AMD EPYC), summing to 2.3 min.", "r²SCAN+rVV10 relaxation in a fixed cell, 8 runs (cell with vacuum): from 26 s (24 atoms, 9 k-points, 5 steps) to 71 s (64 atoms, 3 k-points, 6 steps) on 16 vCPUs (AMD EPYC), summing to 5.4 min.", "r²SCAN+rVV10 single point with band energies, 4 runs (cell with vacuum): from 42 s (32 atoms, 12 k-points, bands at 20 k-points) to 3.1 min (64 atoms, 8 k-points, bands at 17 k-points) on 16 vCPUs (AMD EPYC), summing to 5.7 min.", "r²SCAN+rVV10 single point with band energies, 2 runs (8 atoms, bands at 1 k-point): 7 s (32 k-points) and 10 s (75 k-points) on 4 vCPUs (AMD EPYC).", "HSE06 single point with band energies (8 atoms, 75 k-points, bands at 2 k-points): 34 s on 16 vCPUs (AMD EPYC).", "HSE06 single point, 4 runs (cell with vacuum): from 5.8 min (24 atoms, 4 k-points) to 7.1 min (40 atoms, 2 k-points) on 16 vCPUs (AMD EPYC), summing to 25 min.", "Together these used 19 vCPU-hours.", "These runs were for 5 cuts of its faces together."]}}